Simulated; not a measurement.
{"material": "amorphous Hf₀.₆Ge₀.₄O₂ on GaN", "family": "amorphous insulators on GaN and silicon carbide", "design": {"channel": "GaN", "host": "Hf", "guest": "Ge", "share": 0.4, "nitrogen": 0}, "what": "one cell of amorphous Hf₀.₆Ge₀.₄O₂", "formula": "Hf21Ge14O70", "method": "Quenched from the melt with the learned potential PET-MAD, which also gave the vibrations, and relaxed with its cell in r²SCAN (our DFT code). The gap with vibrations is from one snapshot, so its difference from the gap at rest is noisy. A gap is at Γ. It passes over one filled level for every 20 anions, and up to as many empty ones that are spread over fewer than ten atoms. The optical permittivity is from r²SCAN in VASP.", "check_against_measurements": {"summary": "Barriers for holes were compared with 18 photoemission values from three groups, mostly of simple oxides on GaN. A change of insulator within one group's values was 0.63 eV off, against 1.03 eV for predicting no change, but among the metal oxides alone it was hardly better than predicting no change. Barriers for electrons failed the same check (1.6 eV off, no better than no change), and oxynitrides, the interface's own dipole and the other properties are unchecked.", "properties": {"barrier for holes": {"bar": "missed, with an error in a change of 0.63 eV, where 0.5 was allowed and predicting no change gives 1.03", "least_change_taken_as_resolved": "0.65 eV"}}, "failed": {"barrier for electrons": "an error in a change of 1.63 eV, against a bar of 0.50 and 1.60 for predicting no change"}}, "known_limit": "Against 12 measured cases on GaN and SiC, ten of this method's conduction edges were within about 0.8 eV, as often high as low. MgO's was about 3 eV too low, and that of an oxide of Al and Ti 1.5 eV too high. So a change in the barrier for electrons between insulators was no better than predicting none.", "caveats": ["By our own rule, a cell is partly crystallised if its cations' strongest Bragg peak is over half a perfect crystal's. Glassy ones have 0.15 to 0.4 of it, and some lie between.", "The hybrid's gaps of these glasses can miss those of real films by about 2 eV either way. Silica's is 9.9 eV against a measured 8.9 (Afanas'ev and Stesmans, 2000), and MgO's barriers on GaN are 2.3 eV for holes and 0.1 for electrons, against a measured 1.2 and 2.8 (Supardan and colleagues, 2019)."], "quench_ps": 14.1, "partly_crystallised": false, "density_g_cm3": 6.66, "optical_permittivity_zz": 3.316, "gap_ev": {"r2scan": 4.301, "hse06": 5.417, "dielectric_dependent_pbe0": 6.69, "dielectric_dependent_pbe0_with_vibrations": 6.311}, "cations": {"Ge": {"anions_around": 4.286, "median_bond_angstrom": 1.772}, "Hf": {"anions_around": 6.476, "median_bond_angstrom": 2.135}}, "largest_force_left_ev_angstrom": 0.064, "structure_from_learned_potential": {"lattice_angstrom": [[11.509, 0.0, 0.0], [0.0, 11.509, 0.0], [0.0, 0.0, 11.509]], "sites_fractional": [["Hf", 0.3148, 0.2504, 0.4773], ["O", 0.2426, 0.5379, 0.1792], ["Hf", 0.2597, 0.9242, 0.9169], ["Hf", 0.3516, 0.509, 0.5867], ["Ge", 0.6449, 0.3888, 0.6968], ["O", 0.8665, 0.893, 0.661], ["O", 0.8004, 0.7695, 0.8564], ["Hf", 0.8575, 0.0245, 0.5431], ["Hf", 0.1486, 0.0129, 0.6139], ["O", 0.2988, 0.1234, 0.3586], ["Hf", 0.1653, 0.4641, 0.0439], ["O", 0.7773, 0.6124, 0.0365], ["O", 0.6241, 0.0503, 0.8419], ["O", 0.5084, 0.9938, 0.0997], ["O", 0.0485, 0.0096, 0.7642], ["O", 0.3618, 0.8231, 0.8149], ["O", 0.6154, 0.7987, 0.7225], ["Ge", 0.6942, 0.6885, 0.9307], ["O", 0.4593, 0.4423, 0.2609], ["O", 0.1477, 0.8321, 0.654], ["O", 0.2288, 0.2321, 0.8339], ["Hf", 0.144, 0.337, 0.7166], ["O", 0.9346, 0.1524, 0.98], ["Ge", 0.8037, 0.7475, 0.4352], ["Ge", 0.1206, 0.5775, 0.8202], ["O", 0.5926, 0.6108, 0.8435], ["Hf", 0.975, 0.8388, 0.8025], ["O", 0.2839, 0.9417, 0.5142], ["O", 0.8931, 0.6856, 0.5437], ["O", 0.5245, 0.032, 0.406], ["O", 0.6665, 0.7039, 0.4819], ["O", 0.1082, 0.8499, 0.9128], ["O", 0.0236, 0.666, 0.7382], ["O", 0.8624, 0.4429, 0.3994], ["Ge", 0.3687, 0.9935, 0.3955], ["O", 0.1848, 0.1881, 0.5937], ["O", 0.681, 0.3297, 0.2925], ["Hf", 0.5836, 0.6461, 0.6508], ["Ge", 0.9065, 0.5345, 0.0352], ["O", 0.2723, 0.6743, 0.5389], ["O", 0.2483, 0.6036, 0.9034], ["O", 0.4397, 0.5614, 0.0307], ["Ge", 0.9414, 0.0994, 0.8367], ["Ge", 0.6053, 0.1995, 0.8648], ["O", 0.8682, 0.3899, 0.0082], ["Hf", 0.5036, 0.7321, 0.3967], ["O", 0.5509, 0.2213, 0.7032], ["O", 0.6493, 0.2098, 0.012], ["Ge", 0.3005, 0.2188, 0.9729], ["O", 0.0202, 0.9956, 0.5078], ["O", 0.2858, 0.4161, 0.4545], ["O", 0.0016, 0.2298, 0.7623], ["O", 0.7089, 0.0666, 0.1931], ["Hf", 0.5873, 0.1462, 0.5425], ["Hf", 0.4788, 0.831, 0.1385], ["O", 0.8664, 0.9677, 0.8749], ["O", 0.6864, 0.3314, 0.8314], ["O", 0.0769, 0.7214, 0.3858], ["O", 0.413, 0.1243, 0.5696], ["O", 0.2904, 0.0164, 0.7517], ["Hf", 0.7166, 0.9281, 0.7621], ["O", 0.6133, 0.8239, 0.2786], ["O", 0.4107, 0.6465, 0.7114], ["O", 0.5791, 0.7637, 0.0045], ["Hf", 0.9928, 0.5879, 0.3249], ["Ge", 0.9472, 0.273, 0.0699], ["O", 0.9193, 0.2055, 0.5116], ["O", 0.4447, 0.6736, 0.2374], ["O", 0.8088, 0.8999, 0.4149], ["O", 0.496, 0.2769, 0.4358], ["O", 0.041, 0.5287, 0.487], ["Hf", 0.3345, 0.8096, 0.6407], ["O", 0.7265, 0.5266, 0.6608], ["Ge", 0.5893, 0.1201, 0.115], ["Ge", 0.8867, 0.259, 0.6524], ["O", 0.7377, 0.3102, 0.5936], ["Ge", 0.3937, 0.5446, 0.1723], ["O", 0.517, 0.4609, 0.6675], ["Hf", 0.1007, 0.6831, 0.5525], ["O", 0.4914, 0.2059, 0.1961], ["O", 0.9058, 0.2433, 0.214], ["O", 0.3247, 0.3354, 0.6591], ["Hf", 0.8732, 0.5088, 0.5573], ["O", 0.959, 0.3985, 0.6567], ["O", 0.4724, 0.8198, 0.5399], ["Hf", 0.3684, 0.1746, 0.7312], ["O", 0.443, 0.2024, 0.8936], ["O", 0.6731, 0.0087, 0.603], ["O", 0.2673, 0.0766, 0.0079], ["O", 0.7367, 0.1243, 0.4246], ["O", 0.8316, 0.1232, 0.7128], ["O", 0.847, 0.6761, 0.3101], ["O", 0.9977, 0.5242, 0.1621], ["Ge", 0.5326, 0.3168, 0.291], ["O", 0.091, 0.3148, 0.0805], ["O", 0.483, 0.5888, 0.4936], ["Hf", 0.6719, 0.9781, 0.3287], ["O", 0.0291, 0.5917, 0.9611], ["O", 0.1148, 0.4259, 0.8629], ["O", 0.3904, 0.8726, 0.3056], ["Hf", 0.8262, 0.2746, 0.3579], ["O", 0.1831, 0.5177, 0.6769], ["O", 0.3061, 0.3534, 0.0343], ["Hf", 0.42, 0.6734, 0.9001], ["O", 0.3477, 0.8095, 0.0275]]}, "structure_after_r2scan": {"lattice_angstrom": [[11.185, 0.057, 0.488], [0.057, 11.518, 0.034], [0.488, 0.034, 11.411]], "sites_fractional": [["Hf", 0.3141, 0.2514, 0.4854], ["O", 0.2269, 0.5309, 0.2094], ["Hf", 0.2457, 0.9285, 0.93], ["Hf", 0.3462, 0.5089, 0.584], ["Ge", 0.6635, 0.4021, 0.645], ["O", 0.8762, 0.8971, 0.674], ["O", 0.7872, 0.7552, 0.8485], ["Hf", 0.8651, 0.0051, 0.5345], ["Hf", 0.1392, 0.0182, 0.6374], ["O", 0.2987, 0.1215, 0.3699], ["Hf", 0.201, 0.4775, 0.028], ["O", 0.7634, 0.5932, 0.0364], ["O", 0.5849, 0.9976, 0.8591], ["O", 0.5059, 0.007, 0.1053], ["O", 0.0296, 0.0147, 0.7856], ["O", 0.3609, 0.8265, 0.8213], ["O", 0.6176, 0.7876, 0.7083], ["Ge", 0.6852, 0.6674, 0.9306], ["O", 0.4805, 0.4603, 0.2528], ["O", 0.1405, 0.8383, 0.6824], ["O", 0.2154, 0.2336, 0.8496], ["Hf", 0.1299, 0.3309, 0.7338], ["O", 0.9336, 0.1362, 0.0208], ["Ge", 0.8228, 0.7391, 0.4023], ["Ge", 0.1044, 0.5809, 0.8073], ["O", 0.5851, 0.5984, 0.842], ["Hf", 0.9689, 0.8263, 0.8206], ["O", 0.2854, 0.939, 0.5297], ["O", 0.904, 0.7117, 0.5241], ["O", 0.5372, 0.0263, 0.4052], ["O", 0.6752, 0.7028, 0.449], ["O", 0.0961, 0.8484, 0.9294], ["O", 0.0194, 0.6548, 0.6961], ["O", 0.8906, 0.4269, 0.4372], ["Ge", 0.3749, 0.9969, 0.4071], ["O", 0.1693, 0.1906, 0.6079], ["O", 0.697, 0.3462, 0.287], ["Hf", 0.5848, 0.6478, 0.6246], ["Ge", 0.9123, 0.5374, 0.0224], ["O", 0.2569, 0.6814, 0.5508], ["O", 0.2305, 0.6127, 0.8942], ["O", 0.3794, 0.5609, 0.0343], ["Ge", 0.913, 0.0885, 0.8779], ["Ge", 0.5877, 0.1472, 0.8591], ["O", 0.8809, 0.3875, 0.0271], ["Hf", 0.5089, 0.7375, 0.3837], ["O", 0.5586, 0.1986, 0.7158], ["O", 0.6498, 0.2036, 0.981], ["Ge", 0.2507, 0.2193, 0.9997], ["O", 0.0398, 0.9508, 0.5126], ["O", 0.2892, 0.4166, 0.4538], ["O", 0.9795, 0.2313, 0.8068], ["O", 0.7156, 0.0853, 0.1771], ["Hf", 0.5962, 0.142, 0.5401], ["Hf", 0.4682, 0.8449, 0.1363], ["O", 0.8491, 0.9455, 0.9048], ["O", 0.7457, 0.3485, 0.7564], ["O", 0.1178, 0.7618, 0.3465], ["O", 0.4149, 0.1242, 0.5751], ["O", 0.2759, 0.0181, 0.761], ["Hf", 0.7124, 0.9098, 0.7685], ["O", 0.6187, 0.8322, 0.2553], ["O", 0.4076, 0.6457, 0.7096], ["O", 0.5608, 0.7487, 0.0022], ["Hf", 0.0691, 0.6155, 0.2901], ["Ge", 0.9602, 0.2695, 0.0854], ["O", 0.9022, 0.174, 0.5731], ["O", 0.4337, 0.6828, 0.233], ["O", 0.823, 0.8946, 0.3901], ["O", 0.4947, 0.2737, 0.4284], ["O", 0.0719, 0.5721, 0.4579], ["Hf", 0.3307, 0.8057, 0.6496], ["O", 0.7408, 0.5381, 0.6136], ["Ge", 0.5905, 0.1326, 0.1082], ["Ge", 0.8674, 0.2542, 0.7072], ["O", 0.6933, 0.2969, 0.5348], ["Ge", 0.3842, 0.5503, 0.1873], ["O", 0.5223, 0.463, 0.6547], ["Hf", 0.0924, 0.7526, 0.5244], ["O", 0.4987, 0.2289, 0.1909], ["O", 0.931, 0.2539, 0.2365], ["O", 0.3256, 0.3288, 0.6594], ["Hf", 0.9277, 0.5263, 0.5661], ["O", 0.9717, 0.3855, 0.66], ["O", 0.4786, 0.81, 0.5392], ["Hf", 0.3641, 0.173, 0.7447], ["O", 0.4273, 0.1712, 0.903], ["O", 0.6881, 0.0093, 0.611], ["O", 0.2313, 0.0735, 0.0296], ["O", 0.756, 0.1121, 0.4139], ["O", 0.7884, 0.1281, 0.7898], ["O", 0.8942, 0.6653, 0.2854], ["O", 0.0324, 0.5445, 0.1161], ["Ge", 0.5445, 0.3298, 0.2897], ["O", 0.116, 0.3013, 0.0689], ["O", 0.4797, 0.5916, 0.4792], ["Hf", 0.6893, 0.9803, 0.3074], ["O", 0.9769, 0.6329, 0.9093], ["O", 0.0959, 0.4399, 0.8847], ["O", 0.3908, 0.8766, 0.3136], ["Hf", 0.8233, 0.2855, 0.3775], ["O", 0.1845, 0.4984, 0.688], ["O", 0.3231, 0.349, 0.0263], ["Hf", 0.4154, 0.6781, 0.8957], ["O", 0.3335, 0.8193, 0.0382]]}, "run_times": ["r²SCAN and HSE06 on the channel's crystal in our DFT code (4 atoms): 11 s on 16 vCPUs (Intel Xeon).", "melt, quench and vibrations of the glass with PET-MAD, 6 runs (105 atoms): 2,201 to 2,334 s each on 4 vCPUs (AMD EPYC).", "r²SCAN relaxation of the glass in our DFT code, 6 runs (105 atoms): 218 to 777 s each on 16 vCPUs (AMD EPYC, Intel Xeon).", "levels of the glass in our DFT code, once with HSE06 and twice with dielectric-dependent PBE0, 6 runs (105 atoms): 454 to 1,635 s each on 16 vCPUs (AMD EPYC, Intel Xeon).", "melt and quench of the insulator on the channel with PET-MAD, 10 runs (288 atoms): 1,065 to 1,591 s each on 16 vCPUs (AMD EPYC).", "r²SCAN relaxation of the stack in our DFT code, 10 runs (378 atoms): 314 to 1,079 s each on 16 vCPUs (AMD EPYC, Intel Xeon)."]}